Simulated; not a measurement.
{"formula": "LaIrZn2", "space_group": "Cmcm", "property": "relaxed structure and formation energy", "method": {"name": "r²SCAN", "program": "our DFT code", "known_error": "On alloys and other crystals with few anions or none in our tests, it missed measured formation enthalpies by 0.05 eV per atom and volumes by 1.5% on average. Its competing phases and elements may have used one too. Put on one zero, their energies agreed within 0.13 meV per atom in nine of ten, but about one magnetic run in fifty ended in another state."}, "notes": ["A learned potential took the relaxation's first steps, and DFT finished it. No distortion of lower symmetry was looked for, except any that an order of spins or orbitals brings, so the crystal may be unstable against one.", "The values with spin–orbit coupling rest on a further run, with no atom moved. All the others leave it out. In our tests on six compounds, our DFT code and VASP differed by 0.01 eV per atom on average in the coupling's effect on the formation energy.", "The hull is built from a list of measured and predicted phases of these elements, in the same method. Most of those were relaxed by a learned potential and then loosely by DFT, which in a few left the potential's cell as it was.", "In our tests the cohesive energies of 22 transition metals missed by 0.4 eV per atom on average, and a compound carries its elements' errors in proportion.", "The states at the Fermi level are averaged over about 0.1 eV.", "The formation energy is relative to double hcp La, fcc Ir and hcp Zn."], "values": {"formation_energy_eV_per_atom": -0.555, "energy_above_hull_meV_per_atom": 18, "cohesive_energy_eV_per_atom": 4.05, "band_gap_eV": 0.0, "states_at_fermi_level_per_eV_per_atom": 0.52, "unenhanced_sommerfeld_coefficient_mJ_per_K2_per_mol_of_atoms": 1.23, "density_g_per_cm3": 9.68, "volume_Å3_per_atom": 19.8, "magnetic_order": "none", "formation_energy_with_spin_orbit_eV_per_atom": -0.54, "band_gap_with_spin_orbit_eV": 0.0, "states_at_fermi_level_with_spin_orbit_per_eV_per_atom": 0.54, "dimensions_of_bonding": 3, "is_polar": false, "nearest_neighbours_Å": {"Ir–Zn": 2.62, "La–Ir": 2.76}, "neighbours": {"La": "3 Ir (1 at 2.76 and 2 at 3.08 Å), 10 Zn (2 at 3.18, 4 at 3.23 and 4 at 3.39 Å) and 2 La at 4.00 Å", "Ir": "6 Zn (4 at 2.62 and 2 at 2.65 Å) and 3 La (1 at 2.76 and 2 at 3.08 Å)", "Zn": "3 Ir (2 at 2.62 and 1 at 2.65 Å), 4 Zn (2 at 2.90, 1 at 3.00 and 1 at 3.26 Å) and 5 La (1 at 3.18, 2 at 3.23 and 2 at 3.39 Å)"}, "lowest_mixture_of_other_formulas": [{"formula": "LaIrZn", "space_group": "Pnma", "share_of_atoms": 0.45, "formation_energy_eV_per_atom": -0.681, "structure_is_by_analogy": true}, {"formula": "LaIr2Zn3", "space_group": "P6/mmm", "share_of_atoms": 0.3, "formation_energy_eV_per_atom": -0.569, "structure_is_from": "Alexandria"}, {"formula": "LaZn4", "space_group": "Cmcm", "share_of_atoms": 0.25, "formation_energy_eV_per_atom": -0.372, "structure_is_from": "the Materials Project"}], "energy_above_that_mixture_meV_per_atom": 16}, "structure": {"cell": {"a": 4.151, "b": 10.057, "c": 7.59}, "sites": [["La", "4c", 0, 0.0636, 0.25], ["Ir", "4c", 0, 0.7893, 0.25], ["Zn", "8f", 0, 0.3427, 0.0523]], "relaxed_in": "r²SCAN", "before_relaxation": {"source": "a calculated one from the Alexandria database", "space_group": "Cmcm", "cell": {"a": 4.212, "b": 10.026, "c": 7.607}, "sites": [["La", "4c", 0, 0.0686, 0.25], ["Ir", "4c", 0, 0.7888, 0.25], ["Zn", "8f", 0, 0.3503, 0.0532]]}}, "notes_on_the_results": {"notes": ["The crystal lies 18 meV per atom above another structure of this formula, one from Alexandria in space group Pnma. That structure has a formation energy of −0.572 eV per atom and 19.7 Å³ per atom, and is listed with 32 atoms in its primitive cell. On its own mesh of k-points, that structure's gap is zero in r²SCAN.", "No lower state came from starting with parallel or opposed spins."]}, "run_times": {"relaxation_and_ground_state": ["The learned potential PET-MAD, first guess at the structure, which DFT may not use (8 atoms): 11 s on 4 vCPUs (AMD EPYC).", "Our DFT code, r²SCAN single point, 8 runs (8 atoms): from 11 s (240 k-points, light settings) to 30 s (240 k-points, spin-polarised, light settings) on 4 vCPUs (AMD EPYC), summing to 2.5 min.", "Our DFT code, r²SCAN single point, 4 runs (16 atoms, spin-polarised, light settings): from 11 s (120 k-points) to 21 s (150 k-points) on 16 vCPUs (AMD EPYC), summing to 65 s.", "Our DFT code, r²SCAN relaxation, 2 runs (8 atoms): 15 s (240 k-points, 7 steps) and 19 s (540 k-points, 6 steps) on 16 vCPUs (AMD EPYC).", "Our DFT code, r²SCAN single point with band energies (8 atoms, 288 k-points, bands at 244 k-points): 11 s on 16 vCPUs (AMD EPYC).", "Our DFT code, r²SCAN single point with density of states (8 atoms, 108 k-points, 864-point k-mesh for the density of states): 21 s on 4 vCPUs (AMD EPYC).", "Our DFT code, r²SCAN+SOC single point with density of states (8 atoms, 108 k-points, 864-point k-mesh for the density of states): 26 s on 16 vCPUs (AMD EPYC).", "Together these used 48 vCPU-minutes."]}}